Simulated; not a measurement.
{"formula": "WO(P2O7)", "space_group": "Pnma", "property": "relaxed structure and formation energy", "method": {"name": "r²SCAN+rVV10", "program": "dft", "known_error": "On layered crystals in our tests, it missed measured formation enthalpies by 0.08 eV per atom and volumes by 1.9% on average. Its competing phases and elements may have used any of our builds. Put on one zero, their energies agreed within 0.13 meV per atom in nine of ten, but about one magnetic run in fifty ended in another state."}, "notes": ["A learned potential took the relaxation's first steps, and DFT finished it. No distortion of lower symmetry was looked for, except any that an order of spins or orbitals brings, so the crystal may be unstable against one.", "The values with spin–orbit coupling rest on a further run, with no atom moved. All the others leave it out.", "The hull is built from a list of measured and predicted phases of these elements, in the same method. Most of those were relaxed by a learned potential and then loosely by DFT, which in a few left the potential's cell as it was.", "In our tests the cohesive energies of 22 transition metals missed by 0.4 eV per atom on average, and a compound carries its elements' errors in proportion.", "A label such as P1 counts that element's sites, in the structure's order.", "The formation energy is relative to bcc W, black P (measured enthalpies usually start from red P or else from white P, which lies higher) and O₂ molecules.", "A real form can lie above another if it is made at high pressure or temperature. DFT can also misrank two forms, as r²SCAN puts rutile above anatase, and hcp Co above bcc.", "The gap in r²SCAN+rVV10 is typically 20 to 30% too narrow, by our tests."], "structure": {"cell": {"a": 16.354, "b": 5.164, "c": 6.64}, "sites": [["W", "4c", 0.1254, 0.25, 0.1158], ["P", "4c", 0.3333, 0.25, 0.2854], ["P", "4c", 0.4254, 0.25, 0.9001], ["O", "4c", 0.0131, 0.25, 0.6371], ["O", "4c", 0.0243, 0.25, 0.0697], ["O", "4c", 0.2546, 0.25, 0.173], ["O", "4c", 0.4065, 0.25, 0.134], ["O", "8d", 0.1248, 0.5143, 0.318], ["O", "8d", 0.1556, 0.5104, 0.9171]], "relaxed_in": "r²SCAN+rVV10", "before_relaxation": {"source": "a calculated one from the Materials Project", "space_group": "Pnma", "cell": {"a": 16.442, "b": 5.161, "c": 6.636}, "sites": [["W", "4c", 0.1256, 0.25, 0.1179], ["P", "4c", 0.3323, 0.25, 0.2887], ["P", "4c", 0.4251, 0.25, 0.9039], ["O", "4c", 0.0122, 0.25, 0.6299], ["O", "4c", 0.0248, 0.25, 0.0691], ["O", "4c", 0.2537, 0.25, 0.1792], ["O", "4c", 0.4039, 0.25, 0.1355], ["O", "8d", 0.1241, 0.515, 0.3197], ["O", "8d", 0.1562, 0.511, 0.9194]]}}, "values": {"formation_energy_eV_per_atom": -2.281, "energy_above_hull_meV_per_atom": 14, "cohesive_energy_eV_per_atom": 5.76, "band_gap_eV": 2.53, "gap_is_direct": true, "least_direct_gap_eV": 2.53, "density_g_per_cm3": 4.43, "volume_Å3_per_atom": 12.74, "magnetic_order": "none", "formation_energy_with_spin_orbit_eV_per_atom": -2.274, "band_gap_with_spin_orbit_eV": 2.51, "least_direct_gap_with_spin_orbit_eV": 2.51, "dimensions_of_bonding": 2, "is_polar": false, "nearest_neighbours_Å": {"P–O": 1.46, "W–O": 1.68}, "neighbours": {"W": "6 O (1 at 1.68 and 5 at 1.91 to 2.15 Å) [WO₆ octahedron, uneven bonds, angles 82 to 97°]", "P1 and P2": "4 O at 1.46 to 1.58 Å", "O1": "1 P at 1.46 Å", "O2": "1 W at 1.68 Å", "O3 and O6": "1 P at 1.49 to 1.53 Å and 1 W at 1.95 to 2.15 Å (P–O–W 160 to 168°)", "O4": "2 P at 1.56 and 1.58 Å (141° apart)", "O5": "1 P at 1.57 Å and 1 W at 1.91 Å (P–O–W 143°)"}, "lowest_mixture_of_other_formulas": [{"formula": "W2O3(PO4)2", "space_group": "Pnma", "share_of_atoms": 0.682, "formation_energy_eV_per_atom": -2.337, "structure_is_from": "the Materials Project"}, {"formula": "P2O5", "space_group": "Pnma", "share_of_atoms": 0.318, "formation_energy_eV_per_atom": -2.163, "structure_is_from": "the Materials Project"}], "energy_above_that_mixture_meV_per_atom": 1}, "notes_on_the_results": {"notes": ["Through its 6 O, W shares corners with 5 P. Through its 4 O, P1 shares corners with 3 W and 1 P (P–O–P 141°). Through its 4 O, P2 shares corners with 2 W and 1 P (P–O–P 141°).", "The strongest bonds, judged by their lengths, form layers, and the shortest contact between those is O–O at 2.75 Å.", "The crystal lies 14 meV per atom above another structure of this formula, one from the Materials Project in space group C2/m. That structure has a formation energy of −2.294 eV per atom and 12.1 Å³ per atom, and is listed with 22 atoms in its primitive cell. On its own mesh of k-points, that structure's gap is 2.5 eV in r²SCAN+rVV10. The Materials Project or the COD lists a sample in that space group.", "The relaxed crystal is itself among the listed phases, one from the Materials Project, and the Materials Project or the COD lists a sample in its space group.", "No moments survive from a start with parallel spins.", "The band gap is direct, at Γ."]}, "run_times": {"relaxation_and_ground_state": ["The learned potential PET-MAD, first guess at the structure, which DFT may not use (44 atoms): 12 s on 4 vCPUs (AMD EPYC).", "r²SCAN+rVV10 single point (44 atoms, 18 k-points, spin-polarised): 15 s on 16 vCPUs (AMD EPYC).", "r²SCAN+rVV10 single point (44 atoms, 12 k-points): 18 s on 4 vCPUs (AMD EPYC).", "r²SCAN+rVV10 relaxation, 2 runs (44 atoms): 23 s (72 k-points, 2 steps) and 30 s (18 k-points, 10 steps) on 16 vCPUs (AMD EPYC).", "r²SCAN+rVV10 single point with band energies, 2 runs (44 atoms, 18 k-points): 8 s (bands at 4 k-points) and 18 s (bands at 48 k-points) on 16 vCPUs (AMD EPYC).", "r²SCAN+rVV10+SOC single point with band energies (44 atoms, 12 k-points, bands at 11 k-points): 31 s on 16 vCPUs (AMD EPYC).", "Together these used 35 vCPU-minutes."]}}